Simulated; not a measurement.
{"material": "TeO₂ on HfNBr", "family": "stacked monolayers of unlike semiconductors", "design": {"first": "HfNBr", "second": "TeO2"}, "what": "The band offsets of one monolayer on another. The barrier for an electron is the second sheet's conduction edge less the first's, and for a hole the first's valence edge less the second's. Where a sheet's two faces are of different elements, the one named last faces the other sheet. A polar sheet's free structure may be given either way up. No sheet's stability was tested. Structures are Cartesian, in Å.", "method": "Each free sheet is relaxed in r²SCAN+rVV10 within its structure type, after a rough relaxation in PBEsol. Its band edges against the vacuum are HSE06's, with r²SCAN's shift by spin–orbit coupling. A slightly strained common cell, relaxed in r²SCAN+rVV10, adds the dipole that joining makes. It stands for a twisted or incommensurate stack, on which the spacing and binding depend. The sheets' mixing of states and screening of each other are left out, as are excitons, and an alloy is one ordered cell. All is in VASP, without spin polarisation.", "check_against_measurements": {"summary": "No barrier for electrons was scored against a measurement in this family. Five between dichalcogenides of Mo, W or Pt were missed by 0.07 eV on average (Baranowski 2017, Li 2021, Catanzaro 2023, Zhao 2024, Zhang 2025). The one that was found for another sheet, from MoS₂ into BN, is converted from two measurements for holes that disagree (Xing 2020, Huberich 2026), and the calculation is 1.3 eV under their mean. The barrier for holes failed its check, mostly through doubtful measurements that it missed by up to 2.8 eV, as from WSe₂ into SnS₂ (Zribi 2019). It was 0.4 to 0.5 eV too small into BN from three dichalcogenides (Ulstrup 2019, Sushko 2020, Magorrian 2022), and 0.4 too large from MoSe₂ into PbI₂ (Xiao 2020). From WS₂ into GaS it is 0.97 eV, against 0.58 for stoichiometric GaS and 0.92 for a sulphur-poor film (Lu 2021). The least change below is a guess from those misses. No binding energy was checked.", "properties": {"barrier for electrons": {"bar": "unchecked", "least_change_taken_as_resolved": "0.6 eV"}}, "failed": {"barrier for holes": "an error in a change of 1.12 eV, against a bar of 0.35 and 1.07 for predicting no change, mostly through three doubtful measurements among nine"}}, "caution": "Some of these results are doubtful; see the notes after them.", "first": {"name": "HfNBr", "formula": "HfNBr", "structure_type": "like β-ZrNCl", "edges_against_the_facing_vacuum_eV": {"r2SCAN": {"valence": -6.532, "conduction": -4.19}, "HSE06": {"valence": -6.974, "conduction": -3.95}, "HSE06_with_spin_orbit_shift": {"valence": -6.949, "conduction": -3.977}}, "edges_in_this_cell's_zone": ["0.17 Å⁻¹ from Γ", "K"], "gap_eV": 2.972, "least_direct_gap_eV": 3.448, "vacuum_rise_from_far_to_facing_side_eV": 0.0, "before_relaxing": {"symbols": ["Br", "Hf", "N", "N", "Hf", "Br"], "cell": [[3.62, 0.0, 0.0], [-1.81, 3.135012, 0.0], [0.0, 0.0, 20.620879]], "positions": [[1.81, 1.045004, 7.0], [0.0, 0.0, 9.010439], [-0.0, 2.090008, 9.460439], [0.0, 0.0, 11.160439], [-0.0, 2.090008, 11.610439], [1.81, 1.045004, 13.620879]]}, "relaxed": {"symbols": ["Br", "Hf", "N", "N", "Hf", "Br"], "cell": [[3.603052, 0.0, 0.0], [-1.801526, 3.120334, 0.0], [0.0, 0.0, 20.526347]], "positions": [[1.801526, 1.040111, 7.0], [0.0, -0.0, 8.972012], [0.0, 2.080223, 9.402258], [0.0, -0.0, 11.124088], [0.0, 2.080223, 11.554334], [1.801526, 1.040111, 13.526347]]}}, "second": {"name": "TeO2", "formula": "TeO2", "structure_type": "as in tellurite", "edges_against_the_facing_vacuum_eV": {"r2SCAN": {"valence": -6.157, "conduction": -3.107}, "HSE06": {"valence": -6.6, "conduction": -2.851}, "HSE06_with_spin_orbit_shift": {"valence": -6.601, "conduction": -2.936}}, "edges_in_this_cell's_zone": ["Γ", "Γ"], "gap_eV": 3.665, "least_direct_gap_eV": 3.665, "vacuum_rise_from_far_to_facing_side_eV": -0.0, "before_relaxing": {"symbols": ["Te", "Te", "O", "O", "O", "O", "O", "O", "Te", "Te", "O", "O"], "cell": [[5.464, 0.0, 0.0], [0.0, 5.607, 0.0], [0.0, 0.0, 18.18818]], "positions": [[5.324668, 4.923507, 10.516627], [0.139332, 0.683493, 7.671553], [4.715432, 4.608954, 8.769145], [4.250992, 3.285702, 11.18818], [0.748568, 0.998046, 9.419035], [3.945008, 0.482202, 11.18818], [1.518992, 5.124798, 7.0], [1.213008, 2.321298, 7.0], [2.871332, 2.120007, 10.516627], [2.592668, 3.486993, 7.671553], [1.983432, 3.801546, 9.419035], [3.480568, 1.805454, 8.769145]]}, "relaxed": {"symbols": ["Te", "Te", "O", "O", "O", "O", "O", "O", "Te", "Te", "O", "O"], "cell": [[5.192909, 0.0, 0.0], [0.0, 5.571095, 0.0], [0.0, 0.0, 17.974703]], "positions": [[5.083525, 4.874988, 10.424034], [0.109384, 0.696107, 7.550669], [4.474066, 4.613458, 8.643875], [4.180796, 3.175455, 10.974703], [0.718843, 0.957636, 9.330829], [3.608567, 0.389907, 10.974703], [1.584341, 5.181187, 7.0], [1.012113, 2.39564, 7.0], [2.705839, 2.08944, 10.424034], [2.48707, 3.481654, 7.550669], [1.877612, 3.743184, 9.330829], [3.315297, 1.827911, 8.643875]]}}, "alignment": "type II, with electrons in HfNBr and holes in TeO₂, 2.60 eV apart", "barriers_from_first_into_second_eV": {"electron": 1.069, "hole": -0.376}, "stack": {"principal_strains": [[0.0155, -0.0007], [0.0007, -0.0148]], "spacing_A": 3.156, "rigid_binding_meV_per_A2": 14.46, "rise_of_second_sheet_by_the_dipole_eV": 0.028, "before_relaxing": {"symbols": ["Br", "Hf", "N", "N", "Hf", "Br", "Br", "Hf", "N", "N", "Hf", "Br", "Br", "Hf", "N", "N", "Hf", "Br", "Br", "Hf", "N", "N", "Hf", "Br", "Br", "Hf", "N", "N", "Hf", "Br", "Br", "Hf", "N", "N", "Hf", "Br", "Br", "Hf", "N", "N", "Hf", "Br", "Br", "Hf", "N", "N", "Hf", "Br", "Br", "Hf", "N", "N", "Hf", "Br", "Br", "Hf", "N", "N", "Hf", "Br", "Br", "Hf", "N", "N", "Hf", "Br", "Br", "Hf", "N", "N", "Hf", "Br", "Br", "Hf", "N", "N", "Hf", "Br", "Br", "Hf", "N", "N", "Hf", "Br", "Br", "Hf", "N", "N", "Hf", "Br", "Te", "Te", "O", "O", "O", "O", "O", "O", "Te", "Te", "O", "O", "Te", "Te", "O", "O", "O", "O", "O", "O", "Te", "Te", "O", "O", "Te", "Te", "O", "O", "O", "O", "O", "O", "Te", "Te", "O", "O", "Te", "Te", "O", "O", "O", "O", "O", "O", "Te", "Te", "O", "O", "Te", "Te", "O", "O", "O", "O", "O", "O", "Te", "Te", "O", "O", "Te", "Te", "O", "O", "O", "O", "O", "O", "Te", "Te", "O", "O"], "cell": [[10.976936, 0.0, 0.0], [-5.488468, 15.590203, 0.0], [0.0, 0.0, 27.52505]], "positions": [[1.829489, 11.432816, 7.0], [3.658979, 12.472162, 8.972012], [3.658979, 10.393468, 9.402258], [3.658979, 12.472162, 11.124088], [3.658979, 10.393468, 11.554334], [1.829489, 11.432816, 13.526347], [3.658979, 8.314775, 7.0], [5.488468, 9.354122, 8.972012], [5.488468, 7.275428, 9.402258], [5.488468, 9.354122, 11.124088], [5.488468, 7.275428, 11.554334], [3.658979, 8.314775, 13.526347], [5.488468, 5.196735, 7.0], [7.317957, 6.236081, 8.972012], [7.317957, 4.157387, 9.402258], [7.317957, 6.236081, 11.124088], [7.317957, 4.157387, 11.554334], [5.488468, 5.196735, 13.526347], [7.317957, 2.078694, 7.0], [9.147447, 3.118041, 8.972012], [9.147447, 1.039347, 9.402258], [9.147447, 3.118041, 11.124088], [9.147447, 1.039347, 11.554334], [7.317957, 2.078694, 13.526347], [-1.829489, 11.432816, 7.0], [-0.0, 12.472162, 8.972012], [-0.0, 10.393468, 9.402258], [-0.0, 12.472162, 11.124088], [-0.0, 10.393468, 11.554334], [-1.829489, 11.432816, 13.526347], [-0.0, 8.314775, 7.0], [1.829489, 9.354122, 8.972012], [1.829489, 7.275428, 9.402258], [1.829489, 9.354122, 11.124088], [1.829489, 7.275428, 11.554334], [-0.0, 8.314775, 13.526347], [1.829489, 5.196735, 7.0], [3.658979, 6.236081, 8.972012], [3.658979, 4.157387, 9.402258], [3.658979, 6.236081, 11.124088], [3.658979, 4.157387, 11.554334], [1.829489, 5.196735, 13.526347], [3.658979, 2.078694, 7.0], [5.488468, 3.118041, 8.972012], [5.488468, 1.039347, 9.402258], [5.488468, 3.118041, 11.124088], [5.488468, 1.039347, 11.554334], [3.658979, 2.078694, 13.526347], [-0.0, 14.550856, 7.0], [7.317957, 0.0, 8.972012], [1.829489, 13.511509, 9.402258], [7.317957, 0.0, 11.124088], [1.829489, 13.511509, 11.554334], [-0.0, 14.550856, 13.526347], [5.488468, 11.432816, 7.0], [-3.658979, 12.472162, 8.972012], [-3.658979, 10.393468, 9.402258], [-3.658979, 12.472162, 11.124088], [-3.658979, 10.393468, 11.554334], [5.488468, 11.432816, 13.526347], [7.317957, 8.314775, 7.0], [-1.829489, 9.354122, 8.972012], [-1.829489, 7.275428, 9.402258], [-1.829489, 9.354122, 11.124088], [-1.829489, 7.275428, 11.554334], [7.317957, 8.314775, 13.526347], [-1.829489, 5.196735, 7.0], [-0.0, 6.236081, 8.972012], [-0.0, 4.157387, 9.402258], [-0.0, 6.236081, 11.124088], [-0.0, 4.157387, 11.554334], [-1.829489, 5.196735, 13.526347], [-0.0, 2.078694, 7.0], [1.829489, 3.118041, 8.972012], [1.829489, 1.039347, 9.402258], [1.829489, 3.118041, 11.124088], [1.829489, 1.039347, 11.554334], [-0.0, 2.078694, 13.526347], [-3.658979, 14.550856, 7.0], [3.658979, 0.0, 8.972012], [-1.829489, 13.511509, 9.402258], [3.658979, 0.0, 11.124088], [-1.829489, 13.511509, 11.554334], [-3.658979, 14.550856, 13.526347], [3.658979, 14.550856, 7.0], [0.0, 0.0, 8.972012], [5.488468, 13.511509, 9.402258], [0.0, 0.0, 11.124088], [5.488468, 13.511509, 11.554334], [3.658979, 14.550856, 13.526347], [5.112685, 5.476199, 17.101016], [0.995783, 10.454004, 19.974381], [4.855034, 6.086107, 18.881175], [3.438359, 6.379593, 16.550347], [1.253433, 9.844096, 18.194221], [0.694124, 6.952243, 16.550347], [5.414343, 8.97796, 20.52505], [2.670109, 9.55061, 20.52505], [2.368451, 7.855636, 17.101016], [3.740016, 8.074566, 19.974381], [3.997667, 8.684473, 18.194221], [2.110801, 7.245729, 18.881175], [-0.375783, 5.476199, 17.101016], [6.484251, 10.454004, 19.974381], [-0.633434, 6.086107, 18.881175], [8.926827, 6.379593, 16.550347], [6.741901, 9.844096, 18.194221], [6.182592, 6.952243, 16.550347], [-0.074125, 8.97796, 20.52505], [-2.818359, 9.55061, 20.52505], [7.856919, 7.855636, 17.101016], [-1.748452, 8.074566, 19.974381], [-1.490801, 8.684473, 18.194221], [7.599269, 7.245729, 18.881175], [5.112685, 0.279465, 17.101016], [0.995783, 5.25727, 19.974381], [4.855034, 0.889373, 18.881175], [3.438359, 1.182859, 16.550347], [1.253433, 4.647362, 18.194221], [0.694124, 1.755509, 16.550347], [5.414343, 3.781226, 20.52505], [2.670109, 4.353876, 20.52505], [2.368451, 2.658902, 17.101016], [3.740016, 2.877832, 19.974381], [3.997667, 3.487739, 18.194221], [2.110801, 2.048995, 18.881175], [10.601153, 0.279465, 17.101016], [6.484251, 5.25727, 19.974381], [10.343502, 0.889373, 18.881175], [8.926827, 1.182859, 16.550347], [6.741901, 4.647362, 18.194221], [6.182592, 1.755509, 16.550347], [-0.074125, 3.781226, 20.52505], [8.158577, 4.353876, 20.52505], [7.856919, 2.658902, 17.101016], [9.228484, 2.877832, 19.974381], [9.486136, 3.487739, 18.194221], [7.599269, 2.048995, 18.881175], [-0.375783, 10.672933, 17.101016], [-4.492685, 15.650738, 19.974381], [-0.633434, 11.282841, 18.881175], [-2.050109, 11.576327, 16.550347], [-4.235035, 15.04083, 18.194221], [6.182592, 12.148978, 16.550347], [-0.074125, 14.174695, 20.52505], [-2.818359, 14.747344, 20.52505], [-3.120017, 13.052371, 17.101016], [-1.748452, 13.271301, 19.974381], [-1.490801, 13.881208, 18.194221], [-3.377667, 12.442464, 18.881175], [5.112685, 10.672933, 17.101016], [0.995783, 15.650738, 19.974381], [4.855034, 11.282841, 18.881175], [3.438359, 11.576327, 16.550347], [1.253433, 15.04083, 18.194221], [0.694124, 12.148978, 16.550347], [5.414343, 14.174695, 20.52505], [2.670109, 14.747344, 20.52505], [2.368451, 13.052371, 17.101016], [3.740016, 13.271301, 19.974381], [3.997667, 13.881208, 18.194221], [2.110801, 12.442464, 18.881175]]}, "relaxed": {"symbols": ["Br", "Hf", "N", "N", "Hf", "Br", "Br", "Hf", "N", "N", "Hf", "Br", "Br", "Hf", "N", "N", "Hf", "Br", "Br", "Hf", "N", "N", "Hf", "Br", "Br", "Hf", "N", "N", "Hf", "Br", "Br", "Hf", "N", "N", "Hf", "Br", "Br", "Hf", "N", "N", "Hf", "Br", "Br", "Hf", "N", "N", "Hf", "Br", "Br", "Hf", "N", "N", "Hf", "Br", "Br", "Hf", "N", "N", "Hf", "Br", "Br", "Hf", "N", "N", "Hf", "Br", "Br", "Hf", "N", "N", "Hf", "Br", "Br", "Hf", "N", "N", "Hf", "Br", "Br", "Hf", "N", "N", "Hf", "Br", "Br", "Hf", "N", "N", "Hf", "Br", "Te", "Te", "O", "O", "O", "O", "O", "O", "Te", "Te", "O", "O", "Te", "Te", "O", "O", "O", "O", "O", "O", "Te", "Te", "O", "O", "Te", "Te", "O", "O", "O", "O", "O", "O", "Te", "Te", "O", "O", "Te", "Te", "O", "O", "O", "O", "O", "O", "Te", "Te", "O", "O", "Te", "Te", "O", "O", "O", "O", "O", "O", "Te", "Te", "O", "O", "Te", "Te", "O", "O", "O", "O", "O", "O", "Te", "Te", "O", "O"], "cell": [[10.976936, 0.0, 0.0], [-5.488468, 15.590203, 0.0], [0.0, 0.0, 27.643901]], "positions": [[1.829511, 11.426525, 7.000693], [3.658774, 12.471814, 8.964816], [3.658895, 10.384464, 9.390194], [3.658221, 12.484986, 11.105624], [3.658057, 10.395402, 11.531831], [1.832051, 11.433079, 13.4869], [3.658927, 8.308715, 7.001871], [5.487591, 9.353212, 8.966369], [5.487513, 7.264375, 9.389295], [5.487911, 9.360928, 11.106097], [5.487553, 7.275799, 11.528708], [3.663698, 8.322073, 13.505747], [5.488001, 5.19078, 7.000542], [7.317835, 6.235638, 8.965582], [7.317826, 4.1487, 9.387276], [7.317288, 6.247238, 11.108145], [7.319412, 4.156468, 11.526866], [5.489995, 5.201184, 13.49455], [7.317558, 2.07194, 7.001319], [9.147881, 3.117799, 8.963756], [9.147901, 1.029014, 9.389814], [9.146576, 3.129096, 11.100687], [9.148217, 1.043033, 11.530515], [7.321442, 2.082799, 13.481155], [-1.829693, 11.426589, 7.000688], [0.000491, 12.472096, 8.964927], [0.000397, 10.384394, 9.389924], [0.000462, 12.485825, 11.104834], [-0.000504, 10.394759, 11.530816], [-1.830287, 11.437369, 13.474461], [0.000315, 8.308681, 7.001773], [1.829677, 9.352963, 8.967342], [1.82948, 7.265043, 9.390969], [1.829564, 9.361208, 11.107807], [1.827859, 7.276138, 11.533302], [-0.003546, 8.322847, 13.502933], [1.829763, 5.190957, 7.000578], [3.657897, 6.235522, 8.966758], [3.658599, 4.148579, 9.389289], [3.657341, 6.246969, 11.110578], [3.656997, 4.156613, 11.530372], [1.827945, 5.202184, 13.506442], [3.65893, 2.072131, 7.001562], [5.488025, 3.118279, 8.965191], [5.488168, 1.02939, 9.390738], [5.48823, 3.129298, 11.104308], [5.487942, 1.041443, 11.52961], [3.661011, 2.090398, 13.485765], [-6e-05, 14.545406, 7.001817], [7.318331, -0.000986, 8.967395], [1.830022, 13.501925, 9.388661], [7.317626, 0.007897, 11.109866], [1.829591, 13.50991, 11.529749], [0.000879, 14.553016, 13.508626], [5.48862, 11.426636, 7.000511], [-3.659767, 12.472495, 8.964618], [7.317675, 10.384945, 9.38913], [-3.660786, 12.486064, 11.106052], [-3.658908, 10.395355, 11.527752], [5.484776, 11.436101, 13.479281], [7.317906, 8.308821, 7.001885], [-1.829123, 9.352967, 8.965913], [-1.829072, 7.264198, 9.389244], [-1.830159, 9.361289, 11.104621], [-1.828657, 7.276001, 11.529617], [7.315379, 8.321268, 13.49601], [9.147306, 5.190936, 7.0], [0.000535, 6.235412, 8.966178], [0.000232, 4.148778, 9.38848], [0.00031, 6.247297, 11.109007], [-0.001342, 4.157484, 11.530797], [9.145803, 5.197503, 13.492572], [0.000304, 2.072147, 7.00085], [1.829034, 3.11824, 8.965238], [1.829206, 1.029821, 9.39094], [1.828548, 3.129717, 11.104799], [1.827662, 1.043078, 11.531347], [-0.006628, 2.087551, 13.481674], [-3.658715, 14.545367, 7.001391], [3.658408, -0.000605, 8.967467], [-1.829854, 13.501745, 9.388785], [3.65791, 0.008424, 11.110742], [-1.829972, 13.510025, 11.52825], [-3.662572, 14.561442, 13.51181], [3.65895, 14.545197, 7.001], [-0.000225, -0.00106, 8.966667], [5.487894, 13.501727, 9.388427], [-0.000197, 0.007493, 11.109107], [5.487031, 13.511786, 11.529535], [3.659737, 14.555671, 13.51033], [5.108092, 5.46485, 17.201791], [1.001095, 10.46511, 20.083873], [4.83715, 6.077119, 18.981637], [3.422098, 6.374118, 16.644397], [1.275383, 9.855062, 18.302905], [0.679013, 6.954675, 16.643223], [5.429613, 8.973457, 20.639535], [2.686037, 9.554342, 20.64068], [2.363607, 7.867341, 17.197616], [3.744804, 8.064753, 20.080981], [4.018437, 8.675589, 18.30027], [2.092052, 7.257051, 18.978272], [-0.379475, 5.46294, 17.19697], [6.488532, 10.464159, 20.084219], [-0.651244, 6.072308, 18.977845], [-2.064875, 6.379001, 16.648349], [6.762826, 9.855272, 18.303987], [6.16692, 6.955886, 16.642456], [-0.057523, 8.974903, 20.643692], [-2.80298, 9.555073, 20.642821], [7.851244, 7.868538, 17.204353], [-1.74191, 8.066189, 20.084573], [-1.467414, 8.675786, 18.305096], [7.580996, 7.256998, 18.984244], [5.107964, 0.265776, 17.205066], [1.000655, 5.266734, 20.081146], [4.838567, 0.877308, 18.985961], [3.415842, 1.165041, 16.662867], [1.275505, 4.655232, 18.300656], [0.681015, 1.761321, 16.658652], [5.429809, 3.777224, 20.641245], [2.685306, 4.358207, 20.641897], [2.366962, 2.670164, 17.204753], [3.744399, 2.866741, 20.086228], [4.018287, 3.475849, 18.3056], [2.091773, 2.062166, 18.985852], [10.597685, 0.265602, 17.198797], [6.489692, 5.266873, 20.084147], [10.322945, 0.874401, 18.978976], [8.912059, 1.178489, 16.637561], [6.765135, 4.658219, 18.304403], [6.159291, 1.763656, 16.650277], [-0.058747, 3.777538, 20.64125], [8.174818, 4.357095, 20.6427], [7.852083, 2.670408, 17.198702], [9.233849, 2.868137, 20.08163], [9.507293, 3.477247, 18.300835], [7.581249, 2.059741, 18.978866], [-0.379156, 10.659792, 17.2032], [1.000294, 0.069796, 20.08286], [-0.64974, 11.268977, 18.984555], [-2.072934, 11.562795, 16.674502], [-4.213768, 15.048307, 18.302491], [6.166965, 12.161448, 16.656418], [-0.057552, 14.171382, 20.643901], [-2.803169, 14.752394, 20.643535], [-3.123691, 13.06664, 17.210271], [-1.743041, 13.261516, 20.088694], [-1.468949, 13.871421, 18.308941], [-3.397483, 12.457524, 18.991148], [5.110252, 10.661894, 17.199885], [6.490156, 0.070653, 20.084827], [4.834887, 11.270645, 18.979784], [3.423071, 11.571671, 16.641423], [1.27712, 15.050991, 18.304666], [0.669806, 12.160852, 16.650239], [5.429541, 14.170662, 20.641002], [2.686669, 14.750054, 20.642395], [2.362858, 13.064923, 17.197514], [3.745047, 13.261413, 20.080714], [4.018086, 13.872612, 18.29983], [2.09277, 12.454151, 18.978107]]}}, "notes_on_the_results": {"warnings": ["One barrier is too near zero for this method to settle the type of alignment."]}, "run_times": ["r²SCAN+rVV10 relaxation of a free sheet in VASP, on 9×9 k-points (6 atoms): 407 s on 16 vCPUs (AMD EPYC).", "r²SCAN and HSE06 bands of a free sheet in VASP, on 18×18 k-points (6 atoms): 1,938 s on 16 vCPUs (AMD EPYC).", "r²SCAN bands of a free sheet with spin–orbit coupling in VASP, on 36×36 k-points (6 atoms): 774 s on 16 vCPUs (AMD EPYC).", "r²SCAN+rVV10 relaxation of a free sheet in VASP, on 6×6 k-points (12 atoms): 1,991 s on 16 vCPUs (AMD EPYC).", "r²SCAN and HSE06 bands of a free sheet in VASP, on 10×8 k-points (12 atoms): 600 s on 60 vCPUs (AMD EPYC).", "r²SCAN bands of a free sheet with spin–orbit coupling in VASP, on 10×8 k-points (12 atoms): 339 s on 60 vCPUs (AMD EPYC).", "r²SCAN+rVV10 search for the stack's spacing in VASP, on 2×2 k-points (162 atoms): 4,629 s on 60 vCPUs (AMD EPYC).", "r²SCAN+rVV10 relaxation of the stack in VASP, on 2×2 k-points, 2 runs (162 atoms): 4,066 to 5,247 s each on 60 vCPUs (AMD EPYC, Intel Xeon).", "r²SCAN+rVV10 energy and dipole of the stack in VASP, on 2×2 k-points (162 atoms): 5,563 s on 60 vCPUs (AMD EPYC).", "r²SCAN+rVV10 energy and dipole of the stack's lower sheet in VASP, on 2×2 k-points (90 atoms): 2,130 s on 60 vCPUs (Intel Xeon).", "r²SCAN+rVV10 energy and dipole of the stack's upper sheet in VASP, on 2×2 k-points (72 atoms): 927 s on 60 vCPUs (AMD EPYC)."]}